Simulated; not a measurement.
{"formula": "Ti3Ni2Pt2As4", "space_group": "Pm", "property": "plasma frequency and Fermi velocity", "method": {"name": "r²SCAN", "program": "The DFT code and BoltzTraP2 26.3.1", "known_error": "In our tests on 28 metals, its plasma frequencies missed the measured ones by 13% in the median and were mostly too high, most of all in the magnets Fe and FeSn, at 1.7 and 2.6 times the measured."}, "notes": ["BoltzTraP2 interpolated the bands from 6516 irreducible k-points. The sums over the Fermi surface are at 300 K, without spin–orbit coupling. The plasma frequency is Drude's, unscreened. All electrons are taken to have one mean free path λ, which isn't calculated. Correlations that make electrons heavier are left out."], "caution": "Some of these results are doubtful; see the notes after them.", "values": {"plasma_frequency_eV": 0.77, "rms_fermi_velocity_1e5_m_per_s": 1.33, "resistivity_times_mean_free_path_1e-16_ohm_m2": 120, "lowest_plasma_frequency_eV": 0.7, "highest_plasma_frequency_eV": 0.83, "resistivity_times_mean_free_path_along_best_axis_1e-16_ohm_m2": 109, "resistivity_times_mean_free_path_along_worst_axis_1e-16_ohm_m2": 138}, "structure": {"cell": {"a": 6.305, "b": 3.757, "c": 7.259, "beta": 90.24}, "sites": [["Ti", "1a", 0, 0, 0], ["Ti", "1a", 0.4861, 0, 0.1292], ["Ti", "1b", 0.5649, 0.5, 0.5004], ["Ni", "1a", 0.4036, 0, 0.7625], ["Ni", "1b", 0.6449, 0.5, 0.8685], ["Pt", "1a", 0.873, 0, 0.3877], ["Pt", "1b", 0.1928, 0.5, 0.2488], ["As", "1a", 0.2739, 0, 0.4649], ["As", "1a", 0.783, 0, 0.7121], ["As", "1b", 0.2666, 0.5, 0.9056], ["As", "1b", 0.7695, 0.5, 0.1697]], "relaxed_in": "r²SCAN", "starting_structure": "a calculated one from the Open Quantum Materials Database"}, "ground_state": {"method": "r²SCAN", "program": "dft", "energy_above_hull_meV_per_atom": 67, "magnetic_order": "none"}, "notes_on_the_results": {"notes": ["The plasma frequency is 0.83 eV along b, 0.78 at 19° from the normal to the bc plane and 0.70 at 19° from c, with a root mean square of 0.77. On their own k-mesh, these sums have 0.20 states per eV and atom at the Fermi level.", "The resistivity times λ is 109 × 10⁻¹⁶ Ω m² along b, 116 at 21° from [101] and 138 at 13° from [10−1], with a harmonic mean of 120.", "In this method it has few carriers, whose number rests on a slight overlap of the bands, so these figures are only rough."]}, "run_times": {"this_property": ["r²SCAN single point with band energies, 14 runs (11 atoms, 270 k-points): from 20 s (bands at 124 k-points) to 61 s (bands at 1,303 k-points) on 16 vCPUs (AMD EPYC), summing to 10 min.", "BoltzTraP2, band interpolation and Boltzmann transport, 4 runs (11 atoms, 4 bands): from 3 s (124 irreducible k-points) to 31 s (2,353 irreducible k-points) on 4 vCPUs (AMD EPYC), summing to 41 s.", "BoltzTraP2, band interpolation and Boltzmann transport (11 atoms, 4 bands, 6,516 irreducible k-points): 99 s on 32 vCPUs (Intel Xeon).", "Together these used 3.6 vCPU-hours."]}}